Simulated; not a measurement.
{"formula": "Cs3B6H12Se4Br", "space_group": "P6_3mc", "property": "lattice thermal conductivity", "of": {"temperature_K": 300}, "method": {"name": "the phonons' Boltzmann equation with three-phonon, four-phonon and isotope scattering, and wave-like tunnelling between branches, on forces from r²SCAN", "program": "The DFT code, and phono3py 4.13, with our own scripts for the force constants, the four-phonon rates and the isotopes' scattering", "known_error": "In our test of r²SCAN near 300 K on 44 crystals that are bonded in three dimensions, it lay typically 13% above single crystals' measured values and 50% above polycrystals', and one in ten was off by a factor of 2. None of those was a metal or a magnet, or held hydrogen. Our first tests had four-phonon rates from the quartic constants alone. With this record's method, on r²SCAN's or r²SCAN+rVV10's forces from the DFT code, 68 crystals' conductivities near 300 K lay a median of 12% above their measured values, and missed them by a factor of 1.3 on average. Most of those have no molecular ion."}, "notes": ["The crystal is taken as perfectly ordered, and any mixing of its elements on one kind of site, as in a solid solution, would usually lower the conductivity, and greatly if their masses differ widely.", "The conductivity is a mean over directions, for the perfect lattice as it is at 0 K, whether or not that survives to this temperature.", "The force constants were fitted to the forces in 28 randomly displaced supercells, with Born charges found by perturbation theory with r²SCAN.", "The strongest bonds set the cubic forces' share, which says little of a loosely held atom.", "The carriers' medians are weighted by the heat that each mode carries, and that of the free path needn't be the product of the other two. These medians follow whichever modes still carry the heat, so more scattering can raise them.", "Branches are counted from the lowest at each wavevector.", "The phonons' mesh has 125 wavevectors, and a listed mode's share of the heat is that of all its equivalent wavevectors together. The modes nearest Γ also stand for the longer waves that the mesh misses, so their shares, and those of the lowest frequencies, depend on the mesh. The four-phonon rates are sampled at random, so the lifetime and share of a mode that is scattered mostly that way can be far off.", "Tunnelling between branches is in the conductivity, and is left out of the shares of the heat and of the medians.", "Hydrogen's zero-point motion is large, and its effect on the force constants is left out. In our test, r²SCAN gave LiH 1.5 times its measured conductivity, and NaH 3 times a pressed pellet's.", "An element's sites are numbered in the order in which the structure lists them.", "Wavevectors q are in the reciprocal axes of the conventional cell.", "The remaining notes are on the crystal's structure and ground state.", "The gap in r²SCAN is typically 20 to 30% too narrow, by our tests."], "structure": {"cell": {"a": 10.721, "c": 8.887}, "sites": [["Cs", "6c", 0.1558, 0.8442, 0], ["B", "6c", 0.2308, 0.7692, 0.3657], ["B", "6c", 0.4363, 0.5637, 0.6689], ["H", "6c", 0.4338, 0.5662, 0.8046], ["H", "6c", 0.4963, 0.5037, 0.6174], ["H", "12d", 0.1076, 0.4044, 0.3236], ["Se", "2b", "1/3", "2/3", 0.2765], ["Se", "6c", 0.2258, 0.7742, 0.5969], ["Br", "2a", 0, 0, 0.254]], "relaxed_in": "r²SCAN", "starting_structure": "a calculated one from the Materials Project"}, "values": {"conductivity_W_per_m_K": 0.41, "conductivity_by_axis_W_per_m_K": {"a": 0.35, "b": 0.35, "c": 0.51}, "isotopically_pure_conductivity_W_per_m_K": 0.41, "conductivity_in_100_nm_grains_W_per_m_K": 0.38, "conductivity_by_axis_within_one_100_nm_grain_W_per_m_K": {"a": 0.33, "b": 0.33, "c": 0.47}, "frequency_below_which_heat_is_carried_in_100_nm_grains_cm-1": {"50%": 27, "90%": 54}, "percent_of_heat_by_the_lowest_three_branches_in_100_nm_grains": 64, "lattice_thermal_diffusivity_mm2_per_s": 0.31, "isochoric_heat_capacity_MJ_per_m3_K": 1.32, "heat_carriers": {"median_free_path_nm": null, "median_speed_km_per_s": 1.3, "median_lifetime_ps": null, "percent_of_heat_capacity_that_carries_half_the_heat": null}, "frequency_below_which_heat_is_carried_cm-1": {"50%": 27, "90%": 54}, "percent_of_heat_by_frequency_cm-1": {"0 to 20": 29, "20 to 30": 35, "30 to 40": 13, "40 to 50": 11, "50 to 60": 8, "over 60": 5}, "percent_of_heat_by_branch": {"1": 20, "2": 21, "3": 26, "4": 3, "5": 3, "6": 1, "7 to 156": 26}, "modes_that_carry_the_most_heat": [{"branch": 3, "at": "q = (1/5, 0, 1/5)", "equivalent_wavevectors": 12, "frequency_cm-1": 27, "speed_km_per_s": 2.4, "lifetime_ps": null, "percent_of_heat": null}, {"branch": 3, "at": "q = (1/5, 0, 0)", "equivalent_wavevectors": 6, "frequency_cm-1": 18, "speed_km_per_s": 2.4, "lifetime_ps": null, "percent_of_heat": null}, {"branch": 2, "at": "q = (1/5, 0, 1/5)", "equivalent_wavevectors": 12, "frequency_cm-1": 16, "speed_km_per_s": 1.5, "lifetime_ps": null, "percent_of_heat": null}, {"branch": 1, "at": "q = (1/5, 0, 1/5)", "equivalent_wavevectors": 12, "frequency_cm-1": 16, "speed_km_per_s": 1.4, "lifetime_ps": null, "percent_of_heat": null}, {"branch": 1, "at": "q = (1/5, 0, 0)", "equivalent_wavevectors": 6, "frequency_cm-1": 11, "speed_km_per_s": 1.4, "lifetime_ps": null, "percent_of_heat": null}, {"branch": 3, "at": "q = (0, 0, 1/5)", "equivalent_wavevectors": 2, "frequency_cm-1": 21, "speed_km_per_s": 2.7, "lifetime_ps": null, "percent_of_heat": null}, {"branch": 2, "at": "q = (1/5, 0, 0)", "equivalent_wavevectors": 6, "frequency_cm-1": 12, "speed_km_per_s": 1.6, "lifetime_ps": null, "percent_of_heat": null}, {"branch": 1, "at": "q = (1/5, 1/5, 1/5)", "equivalent_wavevectors": 12, "frequency_cm-1": 22, "speed_km_per_s": 1.3, "lifetime_ps": null, "percent_of_heat": null}], "heat_capacity_weighted_anharmonic_linewidth_percent_of_frequency": 3.6, "that_linewidth_without_four_phonon_scattering_percent": 2.4, "cubic_forces_at_classical_thermal_displacements_percent_of_harmonic": 17, "four_phonon_percent_of_heat_carrying_phonons_scattering": 19, "tunnelling_percent_of_conductivity": 28}, "ground_state": {"method": "r²SCAN", "program": "dft", "energy_above_hull_meV_per_atom": 0, "magnetic_order": "none"}, "notes_on_the_results": {"notes": ["The isotopes' scattering is by Tamura's formula, with each atom's density of modes from our own sum over 6,410 wavevectors, in place of phono3py's widths.", "The four-phonon rates are our own sum of the golden rule. Beside the quartic constants, their amplitude has the cubic ones in second order, which cancel much of the quartic term where stiff bonds swing. Here four-phonon scattering still gives much of the mean linewidth. Small errors in the fitted constants can spoil that cancellation, so the linewidth may be too high, and the conductivity too low.", "Resonances, which the three-phonon rates already count, are subtracted from the four-phonon ones, and a rate that then falls below zero is set to zero.", "The tunnelling is calculated without the isotopes' widths, since Tamura's formula overstates those in this crystal's very narrow bands.", "In a piezoelectric crystal single modes' lifetimes are sensitive to the dynamical quadrupoles, which are left out. So the listed modes have no lifetimes or shares of the heat, and only the speed is given for the carriers.", "The conductivity would be 25% higher without four-phonon scattering, and unchanged in the relaxation-time approximation.", "Our own correction for the longest sound waves, which phono3py's mesh samples poorly, gives 12% of the conductivity.", "The grains' walls are taken to scatter every phonon. The conductivity in grains includes 0.11 W/(m K) of tunnelling, which was calculated again with the walls' scattering added to the modes' widths. The values by axis within one grain include tunnelling.", "Tunnelling isn't calculated again for the mean values without four-phonon scattering and with one isotope of each element, but is held at 0.11 W/(m K).", "By the fitted force constants, the lowest optical mode at Γ is 33 cm⁻¹, moving the atoms mostly perpendicular to c, with 59% of its kinetic energy on Se (59% on Se2), 26% on Cs and 11% on B; and the lowest mode of the waves that double the cell, at M, is 23 cm⁻¹, moving the atoms mostly perpendicular to c, with 60% of its kinetic energy on Cs, 20% on Se (14% on Se2) and 15% on Br. Under 40 cm⁻¹ the fit can be off by tens of cm⁻¹, and can hide a weak instability. A mode can be low because its atoms are heavy, so these shares needn't show which atom is held most loosely.", "A separate calculation of its harmonic spectrum, by frozen waves, found no imaginary mode at its own wavevectors."]}, "run_times": {"this_property": ["Drawing of randomly displaced supercells: 3 s on 4 vCPUs (AMD EPYC).", "r²SCAN single point, 32 runs: from 15 s (208 atoms, 1 k-point) to 41 s (260 atoms, 2 k-points) on 16 vCPUs (AMD EPYC), summing to 13 min.", "r²SCAN DFPT permittivity and Born charges with their ground state (52 atoms, 3×3×3 k-mesh, further k-points of its own for the field's response): 55 s on 16 vCPUs (AMD EPYC).", "phono3py and our own script, phonon Boltzmann transport with three-phonon scattering and randomly sampled four-phonon processes, after a fit of force constants to given forces (52 atoms, 125 three-phonon q-points): 41 min on 16 vCPUs (Intel Xeon).", "Together these used 15 vCPU-hours."]}}